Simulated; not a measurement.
{"formula": "CaSn3", "space_group": "Pm-3m", "property": "surface energy and work function", "of": {"face": "(1 1 1)", "termination": "CaSn3, with CaSn3 at 2.74 Å beneath it as cut"}, "method": {"name": "r²SCAN on a slab", "program": "dft", "known_error": "In our r²SCAN tests, work functions were 0.2 eV too low on average and up to 0.7 (37 faces of 16 crystals), and five elements' mean surface energies within 21% of measurement; compounds' are untested."}, "notes": ["The surface stress is rough: in our test on one face of a metal, it went from 0.8 to 1.9 N/m with the mesh and the thickness.", "The cut breaks 15.4 Ca–Sn (3.35 Å) and 15.4 Sn–Sn (3.35 Å) bonds per nm², for the two new faces together.", "The slab is bare and stoichiometric. A learned potential (PET-OMat) chose its cut and starting positions, from which r²SCAN relaxed it. A reconstruction may have been missed, and no other thickness was tried.", "The values leave out spin–orbit coupling.", "The remaining notes are on the crystal's structure and ground state.", "r²SCAN puts grey tin, the reference for Sn, about 0.1 eV per atom too far below white tin, the metal (against the real difference in Mehl et al., arXiv:2010.07168). So a metal's formation energy can be about 0.1 eV too high for each Sn atom, as our fit to measured intermetallics also finds, with a wide scatter. That changes its energy above the hull only where elemental Sn is a competing phase."], "caution": "The crystal's structure or ground state is in some doubt; see the notes after the results.", "values": {"surface_energy_J_per_m2": 0.48, "work_function_eV": 3.6, "tensile_surface_stress_averaged_over_directions_N_per_m": 0.6, "outer_atoms_move_out_from_slab_middle_A": {"Ca": -0.05, "Sn": -0.06}}, "structure": {"cell": {"a": 4.739}, "sites": [["Ca", "1a", 0, 0, 0], ["Sn", "3c", 0, 0.5, 0.5]], "relaxed_in": "r²SCAN", "starting_structure": "a measured one from the Crystallography Open Database", "slab": {"atoms": 24, "thickness_A": 16.4, "surface_cell": {"a": 6.7, "b": 6.7, "gamma": 60.0}}}, "ground_state": {"method": "r²SCAN", "program": "dft", "energy_above_hull_meV_per_atom": 53, "magnetic_order": "none"}, "notes_on_the_results": {"notes": ["The remaining notes are on the crystal's structure and ground state.", "Learned potentials relaxed some other structures of this formula and put them higher, and DFT didn't calculate them, so one may still be lower."]}, "run_times": {"this_property": ["The learned potential PET-OMat, first guess at the structure, which DFT may not use (4 atoms): 8 s on 4 vCPUs (AMD EPYC).", "The learned potential PET-OMat, screening and relaxations of candidate slabs, 3 runs (at most 112 atoms): from 26 s (1 face) to 73 s (9 faces) on 16 vCPUs, summing to 2.2 min.", "r²SCAN relaxation in a fixed cell, 5 runs (cell with vacuum): from 14 s (12 atoms, 64 k-points, 5 steps) to 70 s (24 atoms, 32 k-points, 8 steps) on 16 vCPUs (AMD EPYC), summing to 3.4 min.", "r²SCAN single point, 4 runs (cell with vacuum): from 15 s (24 atoms, 81 k-points) to 54 s (40 atoms, 54 k-points) on 16 vCPUs (AMD EPYC), summing to 2.7 min.", "r²SCAN single point, 6 runs: from 21 s (4 atoms, 2,016 k-points) to 74 s (8 atoms, 1,080 k-points) on 4 vCPUs (AMD EPYC), summing to 4.6 min.", "Together these used 2.5 vCPU-hours.", "These runs were for 5 cuts of its faces together."]}}